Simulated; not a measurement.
{"material": "amorphous SiO₂/largely crystalline HfO₂ with an oxide layer of 50% Ce and 50% Mg", "family": "dipole layers between amorphous silica and largely crystalline hafnia", "design": {"dopant": "Ce", "codopant": "Mg", "share": 50}, "added_cations_1e14_per_cm2": {"Ce": 3.63, "Mg": 3.63}, "method": "Learned potentials made this structure. NEP89 quenched the two films, and PET-MAD relaxed them, and then, with every mass set to 25 u, melted the middle of the stack at 5000 K, held it at 3200 K for 4.5 ps, cooled it to 1400 K in 9 ps and then to 100 K, and relaxed it. r²SCAN at 500 eV (PAW, Γ point, dipole correction) then relaxed it for up to 12 steps, towards 0.12 eV/Å. Atoms tagged 0 stayed where the potentials put them, and those tagged 2 moved as one body. The undoped stacks' and crystalline oxides' values were calculated beforehand in the DFT code, with the same PAW files. A threshold shift is the vacuum step of a blank, which is the same stack with a layer of HfO₂, less this stack's.", "check_against_measurements": "This method missed its check: for six elements, differences between mean shifts were 0.32 V off, where 0.25 was allowed and predicting no change gives 0.44. That supports a large change's direction, and not its size. The other quantities are unchecked. No measured shift was compared for Ce.", "limits": "There is no silicon channel, gate metal or fixed charge, and the layer was put at the interface by hand. The potentials have no explicit long-range electrostatics. PET-MAD's energies favour large dipoles more than r²SCAN's do, so it probably exaggerates differences between layers. The slab's free faces can set its gap. The melt's height is fixed by an assumed volume for each oxide, which the added thickness mostly repeats.", "note": "This is one small glass. Its step scatters from glass to glass by 0.6 to 1.2 V, depending on the layer, so only the mean of many is a prediction. A state's shares are as the DFT code divides it among the atoms, and another division would give other shares.", "zero_of_the_shifts": "The blank only adds HfO₂ to HfO₂, which should shift nothing, yet its vacuum step lies 0.26 ± 0.05 V from that of the stack with no layer, for an unknown cause. So the zero of these shifts is unsure by about that much, and those from the blank were mostly more negative than the measured ones.", "threshold_shift_of_all_cells_V": {"mean": -0.422, "standard_error": 0.064, "cells": 125, "mean_from_the_stack_with_no_layer": -0.147}, "r2SCAN": {"vacuum_step_hafnia_less_silica_eV": -0.864, "slab_gap_eV": 0.925, "highest_filled_state_shares": {"O": 0.95, "Si": 0.04, "Hf": 0.0, "Ce": 0.0, "Mg": 0.01}, "lowest_empty_state_shares": {"O": 0.04, "Si": 0.0, "Hf": 0.0, "Ce": 0.96, "Mg": 0.0}, "threshold_shift_V": -0.403, "largest_force_left_eV_per_angstrom": 0.448, "dopants": {"Ce": {"effective_coordination_number": 5.15, "oxygen_bond_angstrom": 2.26, "share_of_its_oxygens_on_Si": 0.41, "share_of_its_oxygens_on_Hf": 0.59}, "Mg": {"effective_coordination_number": 3.61, "oxygen_bond_angstrom": 1.992, "share_of_its_oxygens_on_Si": 0.91, "share_of_its_oxygens_on_Hf": 0.18}}, "Si_O_Si_bridges": 37, "oxygens_on_one_Si": 23, "O_O_bonds": 0}, "structure_from_the_learned_potentials": {"cell_angstrom": [10.5, 10.5, 29.0], "elements": "O O Si O O O O O O Si Si O Si Si Si O O O Si O O O Si O O O Si Si O O Si O O O Si O Si O O Si O O O O O Si O Si O Si Si O O Si Si Si O O O O O Si O O O O Si Si O O O O Hf O O Hf Hf O O Hf O O O Hf O O O O O O O O O Hf O O O Hf Hf O O Hf O Hf O O Hf O Hf O Hf O O O Hf O Hf Hf O O O O O Hf Hf O Hf Hf Hf Hf O O O O O O Hf O O O O Hf O O Ce O O O O Mg O Ce Ce Mg O O O Mg O O Mg O Ce O", "tags": "01111011100000101111101111100001011011100010001001100011011011101101010121122121111122211211222211222111122221212111122222112112111111221122222211111111111111111111", "positions_angstrom": [[4.499, 5.243, 8.225], [1.979, 2.785, 9.905], [6.197, 3.884, 14.728], [0.051, 8.358, 18.36], [2.948, 1.065, 15.231], [5.368, 9.921, 8.055], [9.852, 1.932, 15.232], [9.851, 1.029, 11.522], [7.078, 6.724, 14.024], [0.792, 3.009, 8.876], [7.914, 2.068, 6.601], [8.447, 5.785, 8.734], [2.76, 0.124, 5.861], [0.438, 2.083, 6.091], [7.387, 6.368, 9.897], [2.792, 8.955, 5.447], [2.993, 4.948, 13.05], [6.826, 7.817, 9.666], [3.527, 6.463, 13.007], [7.687, 6.293, 11.606], [0.133, 8.993, 11.868], [0.823, 3.657, 5.706], [9.044, 8.965, 18.761], [6.01, 0.856, 10.073], [9.221, 10.126, 13.698], [7.647, 2.646, 11.035], [9.293, 3.253, 14.458], [3.788, 9.513, 8.248], [1.086, 4.467, 8.157], [6.609, 2.054, 5.596], [2.963, 7.455, 6.278], [3.532, 5.376, 10.479], [4.731, 3.863, 5.971], [5.746, 1.562, 12.532], [4.784, 4.721, 9.758], [4.02, 1.155, 5.442], [2.678, 0.9, 13.615], [0.954, 7.016, 10.358], [5.667, 0.12, 14.767], [8.201, 5.135, 7.278], [9.337, 1.757, 5.848], [6.716, 5.608, 6.708], [9.487, 3.248, 12.798], [8.079, 3.522, 7.305], [2.84, 0.066, 7.48], [6.01, 0.874, 8.471], [6.293, 5.176, 9.98], [5.057, 2.26, 6.129], [9.622, 5.495, 6.507], [9.268, 2.549, 11.304], [6.11, 2.171, 11.104], [3.342, 8.028, 7.755], [1.396, 0.926, 5.401], [5.08, 5.308, 6.696], [0.932, 7.518, 11.845], [6.46, 6.0, 12.719], [7.493, 1.018, 7.792], [1.178, 0.242, 13.484], [9.906, 4.589, 15.201], [1.676, 6.366, 6.295], [4.945, 3.199, 10.503], [5.424, 0.052, 13.173], [9.93, 3.076, 9.906], [4.261, 6.503, 5.898], [3.763, 9.114, 9.833], [2.338, 4.614, 16.026], [0.707, 5.04, 6.644], [10.367, 10.436, 12.572], [0.707, 1.94, 7.673], [6.112, 4.477, 13.192], [5.08, 1.998, 7.741], [9.552, 7.917, 15.322], [9.122, 4.749, 22.06], [5.611, 10.28, 19.921], [9.033, 10.19, 19.884], [3.87, 2.162, 23.166], [7.37, 2.163, 23.168], [5.649, 2.371, 19.701], [5.619, 6.111, 23.541], [2.057, 9.054, 18.109], [2.158, 10.329, 19.911], [5.529, 7.577, 19.633], [7.294, 5.322, 18.026], [0.312, 6.57, 19.532], [0.366, 8.885, 21.784], [9.123, 3.306, 23.59], [3.87, 8.884, 21.781], [2.288, 2.396, 19.551], [4.066, 5.29, 17.924], [3.874, 6.163, 21.582], [7.533, 8.359, 18.406], [5.764, 4.963, 15.884], [7.364, 8.883, 21.783], [9.114, 9.997, 22.068], [7.368, 6.164, 21.582], [9.115, 0.863, 23.54], [9.081, 7.605, 19.962], [5.574, 9.023, 18.088], [5.618, 10.001, 22.071], [7.374, 3.634, 21.774], [2.119, 3.304, 23.584], [0.544, 1.345, 19.376], [5.6, 5.051, 19.978], [5.698, 3.936, 18.292], [1.528, 8.341, 16.234], [0.37, 6.165, 21.581], [5.622, 4.751, 22.059], [5.618, 0.866, 23.547], [0.367, 7.408, 23.171], [9.218, 5.063, 19.853], [3.868, 7.409, 23.17], [7.254, 2.738, 17.774], [9.114, 8.552, 23.595], [3.758, 7.797, 17.812], [2.215, 3.992, 17.992], [0.972, 0.287, 17.696], [7.337, 6.583, 19.566], [0.368, 2.161, 23.164], [2.118, 6.109, 23.537], [3.872, 3.633, 21.772], [2.118, 0.862, 23.537], [0.366, 0.914, 21.581], [8.936, 10.086, 17.414], [7.279, 1.186, 19.249], [7.364, 7.408, 23.172], [0.538, 2.894, 17.879], [4.745, 1.129, 16.188], [2.118, 9.996, 22.066], [3.798, 6.511, 19.544], [4.578, 6.583, 16.227], [4.999, 2.808, 14.985], [9.129, 2.179, 19.404], [3.798, 10.373, 17.782], [2.092, 7.629, 19.66], [3.876, 0.914, 21.583], [2.118, 8.552, 23.593], [3.924, 1.18, 19.452], [5.828, 8.006, 16.386], [7.365, 0.914, 21.584], [0.37, 3.634, 21.77], [5.615, 8.555, 23.599], [2.122, 4.748, 22.059], [9.118, 6.111, 23.539], [5.621, 3.308, 23.585], [9.126, 3.906, 17.862], [7.69, 3.304, 14.877], [2.148, 5.063, 19.811], [5.028, 6.681, 12.339], [6.251, 0.418, 17.553], [2.843, 7.199, 9.95], [2.663, 2.372, 12.991], [10.251, 10.327, 15.871], [0.794, 6.396, 15.492], [5.666, 9.074, 10.549], [6.249, 9.434, 12.38], [0.185, 6.805, 13.126], [3.544, 6.916, 14.584], [2.774, 3.638, 11.439], [2.571, 7.539, 12.212], [0.513, 5.57, 17.757], [3.099, 3.58, 14.496], [3.789, 10.41, 12.966], [8.652, 7.968, 13.472], [4.067, 2.633, 17.682]]}, "structure_after_r2SCAN": {"cell_angstrom": [10.5, 10.5, 29.0], "elements": "O O Si O O O O O O Si Si O Si Si Si O O O Si O O O Si O O O Si Si O O Si O O O Si O Si O O Si O O O O O Si O Si O Si Si O O Si Si Si O O O O O Si O O O O Si Si O O O O Hf O O Hf Hf O O Hf O O O Hf O O O O O O O O O Hf O O O Hf Hf O O Hf O Hf O O Hf O Hf O Hf O O O Hf O Hf Hf O O O O O Hf Hf O Hf Hf Hf Hf O O O O O O Hf O O O O Hf O O Ce O O O O Mg O Ce Ce Mg O O O Mg O O Mg O Ce O", "tags": "01111011100000101111101111100001011011100010001001100011011011101101010121122121111122211211222211222111122221212111122222112112111111221122222211111111111111111111", "positions_angstrom": [[4.499, 5.243, 8.225], [1.888, 2.803, 9.992], [6.44, 4.154, 14.313], [0.613, 9.025, 17.939], [3.112, 1.394, 14.922], [5.368, 9.921, 8.055], [10.233, 2.398, 14.794], [9.738, 1.292, 11.46], [6.648, 7.016, 13.869], [0.792, 3.009, 8.876], [7.914, 2.068, 6.601], [8.447, 5.785, 8.734], [2.76, 0.124, 5.861], [0.438, 2.083, 6.091], [7.438, 6.559, 9.821], [2.792, 8.955, 5.447], [2.837, 5.456, 12.954], [6.888, 7.983, 9.462], [3.558, 6.895, 12.847], [7.746, 6.658, 11.528], [0.332, 9.404, 11.44], [0.823, 3.657, 5.706], [9.616, 9.62, 18.341], [6.072, 0.974, 10.057], [9.519, 10.274, 13.596], [7.679, 2.966, 10.924], [9.551, 3.681, 14.083], [3.788, 9.513, 8.248], [1.086, 4.467, 8.157], [6.609, 2.054, 5.596], [2.963, 7.455, 6.278], [3.479, 5.467, 10.41], [4.731, 3.863, 5.971], [5.994, 1.761, 12.445], [4.796, 4.834, 9.765], [4.02, 1.155, 5.442], [2.844, 1.267, 13.301], [0.983, 7.079, 10.407], [5.75, 0.288, 14.562], [8.201, 5.135, 7.278], [9.337, 1.757, 5.848], [6.716, 5.608, 6.708], [9.778, 3.71, 12.434], [8.079, 3.522, 7.305], [2.84, 0.066, 7.48], [6.01, 0.874, 8.471], [6.22, 5.494, 10.097], [5.057, 2.26, 6.129], [9.622, 5.495, 6.507], [9.285, 2.819, 11.131], [6.2, 2.346, 10.978], [3.342, 8.028, 7.755], [1.396, 0.926, 5.401], [5.08, 5.308, 6.696], [0.891, 7.89, 11.755], [6.387, 6.341, 12.398], [7.493, 1.018, 7.792], [1.34, 0.621, 13.137], [10.075, 5.013, 14.883], [1.676, 6.366, 6.295], [5.043, 3.321, 10.361], [5.545, 0.265, 12.965], [9.862, 3.198, 9.681], [4.261, 6.503, 5.898], [3.735, 9.117, 9.823], [2.57, 5.001, 15.68], [0.707, 5.04, 6.644], [10.48, 10.683, 12.33], [0.707, 1.94, 7.673], [6.105, 4.8, 12.843], [5.08, 1.998, 7.741], [9.728, 8.045, 15.473], [9.685, 5.384, 21.578], [6.187, 10.88, 19.413], [9.674, 10.847, 19.448], [4.434, 2.797, 22.683], [7.934, 2.798, 22.685], [6.194, 2.963, 19.201], [6.182, 6.746, 23.058], [2.634, 9.603, 17.587], [2.7, 10.906, 19.455], [6.077, 8.197, 19.126], [7.798, 5.97, 17.539], [0.855, 7.224, 19.071], [0.93, 9.52, 21.302], [9.686, 3.942, 23.107], [4.433, 9.52, 21.299], [2.806, 2.966, 19.176], [4.599, 5.862, 17.374], [4.437, 6.798, 21.1], [8.096, 9.035, 18.016], [6.243, 5.144, 15.602], [7.928, 9.519, 21.3], [9.678, 10.632, 21.585], [7.931, 6.8, 21.1], [9.679, 1.498, 23.058], [9.642, 8.258, 19.532], [6.157, 9.613, 17.576], [6.181, 10.636, 21.588], [7.938, 4.27, 21.292], [2.682, 3.939, 23.101], [1.038, 1.922, 18.954], [6.126, 5.666, 19.474], [6.236, 4.512, 17.782], [1.912, 8.962, 15.752], [0.934, 6.8, 21.098], [6.186, 5.386, 21.576], [6.182, 1.501, 23.064], [0.93, 8.043, 22.688], [9.74, 5.733, 19.385], [4.432, 8.044, 22.688], [7.818, 3.332, 17.289], [9.677, 9.188, 23.112], [4.429, 8.381, 17.169], [2.78, 4.485, 17.634], [1.55, 0.89, 17.27], [7.904, 7.214, 19.097], [0.932, 2.797, 22.682], [2.681, 6.744, 23.054], [4.436, 4.268, 21.29], [2.682, 1.497, 23.055], [0.929, 1.549, 21.098], [9.441, 10.78, 17.038], [7.812, 1.789, 18.733], [7.928, 8.044, 22.689], [1.056, 3.478, 17.51], [4.999, 1.577, 15.824], [2.681, 10.631, 21.583], [4.4, 7.086, 19.008], [5.423, 7.08, 15.674], [5.184, 3.167, 14.578], [9.626, 2.812, 18.976], [4.284, 10.908, 17.404], [2.701, 8.199, 19.082], [4.439, 1.549, 21.101], [2.681, 9.187, 23.111], [4.447, 1.757, 19.038], [6.722, 8.521, 15.904], [7.929, 1.55, 21.101], [0.934, 4.269, 21.288], [6.179, 9.191, 23.117], [2.685, 5.383, 21.576], [9.682, 6.746, 23.056], [6.184, 3.944, 23.103], [9.648, 4.526, 17.451], [7.92, 3.552, 14.288], [2.703, 5.672, 19.335], [4.96, 7.053, 11.947], [6.679, 1.052, 17.026], [2.782, 7.236, 9.757], [2.834, 2.77, 12.765], [10.87, 10.92, 15.52], [1.19, 6.822, 15.125], [5.633, 8.971, 10.558], [6.346, 9.57, 12.276], [0.019, 7.388, 13.059], [3.935, 7.273, 14.396], [2.464, 4.034, 11.335], [2.481, 7.976, 12.302], [0.919, 6.235, 17.295], [3.31, 3.982, 14.206], [3.928, 10.749, 12.649], [8.461, 8.345, 13.986], [4.512, 3.178, 17.283]]}, "run_times": ["melt and quench of 2 cells with the learned potential PET-MAD, 64 runs (164 atoms): 2,116 to 5,305 s each on 4 vCPUs (AMD EPYC, Intel Xeon).", "r²SCAN relaxation, 128 runs (164 atoms): 418 to 20,547 s each on 16 vCPUs (AMD EPYC, Intel Xeon).", "HSE06 single point, 4 runs (164 atoms): 503 to 865 s each on 16 vCPUs (AMD EPYC, Intel Xeon)."]}